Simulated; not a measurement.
{"formula": "La2ScVS6", "space_group": "P2_1/c", "property": "orbital make-up of the electronic states", "method": {"name": "r²SCAN, with Löwdin's projections of the states", "program": "our DFT code", "known_error": "In our tests on 61 crystals, our DFT code and VASP agreed within 0.05 eV on a centre and 1 point on a share nine times in ten, but another choice of orbitals often changes a share by 10 to 60% of itself, and typically moves a centre by 0.1 eV, or by 0.3 for an early metal's d and 0.7 for a metal's p."}, "notes": ["Our DFT code projects the states on free atoms' orbitals, made orthogonal by Löwdin's method, and our own script averages over energy, so counts and shares are approximate.", "A shell's centre is the mean energy of the middle 80% of its filled states, over all its element's atoms, and its marks are the means around their 10% and 90% points. Its count includes its share of the bonds, so a formally empty shell has one too.", "The shares of the highest filled and the lowest empty state are means over any states that are degenerate with them. Those within 0.3 eV can differ, since a flatter band nearby can outweigh that state.", "The rest of the states lies in shells that aren't named, such as most elements' outer s, or in no orbital, as between the atoms. Most metals' empty p shells aren't projected on, so their neighbours' counts and shares take in part of that weight.", "The d shells of La and Sc are wide enough to take in part of the neighbours' states, so their weight in the filled states can be too high.", "The f shell of La is empty in the free atom, so its count is mixed in from other states, and its weight in the filled states depends much on the projection.", "r²SCAN puts the empty f levels of La too low, so their share of the lowest empty states can be too high.", "The remaining notes are on the crystal's structure and ground state.", "r²SCAN can choose the wrong magnetic order, or give one to a crystal that really has none."], "caution": "The crystal's structure or ground state is in some doubt; see the notes after the results.", "values": {"filled_shells": {"La 5d": {"electrons_per_atom": 1.7, "centre_eV": null, "lower_mark_eV": null, "upper_mark_eV": -1.6}, "La 4f": {"electrons_per_atom": 0.2, "centre_eV": -2.0, "lower_mark_eV": -3.6, "upper_mark_eV": -1.0}, "Sc 3d": {"electrons_per_atom": 1.6, "centre_eV": null, "lower_mark_eV": null, "upper_mark_eV": -1.5}, "V 3d": {"electrons_per_atom": 3.6, "centre_eV": -1.97, "lower_mark_eV": -4.9, "upper_mark_eV": -0.2}, "S 3p": {"electrons_per_atom": 4.8, "centre_eV": -2.75, "lower_mark_eV": -4.4, "upper_mark_eV": -1.3}}, "shares_within_0.3_eV_of_the_valence_band_top_percent": {"V 3d": 65, "S 3p": 27, "La 5d": 3, "La 4f": 1, "Sc 3d": 1, "the rest": 2}, "shares_within_0.3_eV_of_the_conduction_band_bottom_percent": {"V 3d": 73, "S 3p": 15, "Sc 3d": 4, "La 5d": 3, "La 4f": 2, "the rest": 3}, "shares_of_the_highest_filled_state_percent": {"V 3d": 63, "S 3p": 31, "La 5d": 4, "La 4f": 1, "the rest": 1}, "shares_of_the_lowest_empty_state_percent": {"V 3d": 75, "Sc 3d": 10, "S 3p": 8, "La 4f": 3, "La 5d": 1, "the rest": 3}, "other_spins_edge_below_the_valence_band_top_eV": 0.54, "other_spins_edge_above_the_conduction_band_bottom_eV": 0.9, "top_and_bottom_have_opposite_spins": false}, "structure": {"cell": {"a": 6.491, "b": 7.108, "c": 11.44, "beta": 124.08}, "sites": [["La", "4e", 0.2832, 0.092, 0.7505], ["Sc", "2a", 0, 0, 0], ["V", "2d", 0.5, 0, 0.5], ["S", "4e", 0.1508, 0.0235, 0.2568], ["S", "4e", 0.242, 0.6866, 0.0525], ["S", "4e", 0.3746, 0.1957, 0.0526]], "relaxed_in": "r²SCAN", "starting_structure": "a calculated one from the Alexandria database"}, "ground_state": {"method": "r²SCAN", "program": "our DFT code", "energy_above_hull_meV_per_atom": 14, "magnetic_order": "ferromagnetic"}, "notes_on_the_results": {"notes": ["Part of La 5d lies far down, among the s bands, which pull its lower mark down to −12.3 eV, and can pull its centre too, which comes out at −4.15 eV, so neither is given as a value.", "Part of Sc 3d lies far down, among the s bands, which pull its lower mark down to −9.8 eV, and can pull its centre too, which comes out at −3.37 eV, so neither is given as a value.", "Energies are from the valence-band top, and states are counted down to −12 eV, or −17 for La 5d, Sc 3d, V 3d and S 3p. A shell may have gaps between its marks, so its centre is a mean and needn't be a level. Weight in a distant band can pull a mark far out, and the centre too.", "The remaining notes are on the crystal's structure and ground state.", "The gap depends on the magnetic order: on the k-points of the final runs in r²SCAN, an order with opposed spins at +1.4 meV per V has a gap about 0.3 eV wider than the given order's.", "Calculated moments can open a gap as narrow as this crystal's in one that is really a metal, as r²SCAN's do in TaSe₂, though a real gap may also be wider."]}, "run_times": {"this_property": ["Our DFT code, r²SCAN single point with density of states (20 atoms, 60 k-points, 432-point k-mesh for the density of states, spin-polarised): 2.0 min on 16 vCPUs (AMD EPYC)."]}}